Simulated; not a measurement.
{"step": "CH2CH2CH2C* → CHCH2CH2C* + H*", "face": "Ir(211)", "about": "Part of a network of reactions for the thermal atomic layer deposition of Ir on itself. The slab was cut from the crystal at rev-vdW-DF2's lattice (a = 3.859 Å), and is 8.5 Å thick, with its lowest 50% of atoms held. It has (111) terraces three atoms wide, between (100) steps. In rev-vdW-DF2's tests of this slab with Cl, CO and an adatom, a finer k-mesh than the energies' moved an energy of adsorption by up to 0.008 eV (0.4%), a wider cell (where the site was the same) by 0.009 eV (0.5%), and more held layers by 0.02 eV (1.2%), where the percentages are of those energies' mean size.", "method": "Plane-wave PAW DFT in our DFT code. rev-vdW-DF2 made the structures and vibrations, from starts that learned potentials proposed, and r²SCAN+rVV10, optB88-vdW and RPBE are single points on those structures. optB88-vdW is close kin to rev-vdW-DF2, so their agreement shows little, and RPBE has no dispersion, so it binds large fragments too weakly. A star marks what is adsorbed. Each fragment is alone in its cell on a clean face, where a film that grows is crowded and rough. Energies are electronic, with no zero-point energy unless they say so. The slab is Ir72, with its lowest 36 atoms held, in a cell of 1.09 nm² by 25 Å, with a dipole correction. Its k-mesh is 2×2 shifted for structures and 3×3 shifted for energies, which are extrapolated from a Gaussian smearing of 0.2 eV. Each energy had a search for lower electronic states. rev-vdW-DF2's also tested for a magnet, and the other methods have spin only where it found one. Wavenumbers are with the slab held still, so by the reduced mass the stretch of a bond to one of its atoms is too low, by up to about half where that atom is much the lighter. Reactants and products are each at their lowest found, and apart, from runs that aren't among those timed here. Atoms count as bonded within 1.22 times the sum of their covalent radii plus 0.1 Å, and hollows of different stacking aren't told apart.", "search": "The learned potential PET-MAD began 18 scans and 40 guesses with the bonds half made, and refined the lowest, which it also tried at 24 other places. Another learned potential climbed from 32 copies of the lowest tops. DFT tried 2 of the lowest paths, and a lower one may exist. Moves between sites and conformers are taken to be faster than the step. One calculator jumped between all these structures, which is the likely cause of any warning on its trajectory's energy.", "known_errors": ["Against 15 barriers of small molecules on Ru, Rh, Ir and NiAl, derived from measurements (three are those of functionals that match molecular beams, one of them RPBE), the mean absolute error was 0.41 eV (46% of the mean size) in rev-vdW-DF2, 0.50 (55%) in r²SCAN+rVV10, 0.35 (39%) in optB88-vdW and 0.16 (18%) in RPBE. On average rev-vdW-DF2 put the 7 from the gas 0.56 eV (77%) too low, the 5 splittings on the surface 0.29 eV (31%) too low and the 3 recombinations 0.28 eV (22%) too high. In rev-vdW-DF2, 29 differences between them of over 0.2 eV (0.87 on average) were 58% off, and 86% had the right sign. So rev-vdW-DF2 missed our pass mark (0.2 eV and 25%, with differences under 50% off and 85% right in sign). RPBE met it. Trends between faces are barely tested. No measured case had a halogen, a precursor or a large ligand, or was on Mo or a silicide.", "A random 162 steps were searched again on PET-MAD alone, about three times as hard and from another seed. In rev-vdW-DF2 its top was over 0.1 eV lower (about 14% of a typical barrier) in 24, and that much higher in 11. Only 10 of the lower ones were converged saddles that lead to the products, and those were at most 0.5 eV lower.", "As a test of the program alone, VASP made r²SCAN+rVV10 single points on the same structures for 1099 steps of smaller fragments without spin. Its barriers differed from our DFT code's by a mean 0.004 eV (0.6% of their mean size), and by at most 0.03."], "outcome": "The top is a saddle that was converged on DFT's forces, with a negative curvature along its mode. DFT relaxations from its two sides gave the structures before and after it. Those could stop at 0.05 eV/Å, so either may be a shelf and no true minimum.", "top_above_the_reactants_eV": {"rev-vdW-DF2": 0.24, "r²SCAN+rVV10": 0.22, "optB88-vdW": 0.28, "RPBE": 0.46, "range": "0.24 eV, 80% of their mean size (0.06 eV without RPBE)"}, "reaction_energy_eV": {"rev-vdW-DF2": -0.41, "r²SCAN+rVV10": -0.47, "optB88-vdW": -0.38, "RPBE": -0.18, "range": "0.29 eV, 81% of their mean size (0.09 eV without RPBE)", "signs": "agree"}, "rates": {"about": "By transition-state theory, at kT/h over the highest in free energy of the top and the two sides, with no tunnelling, diffusion or count of equivalent paths. Where two fragments meet, a constant is per site, and is to be multiplied by both coverages. The adsorbate's atoms vibrate harmonically on a rigid slab, with imaginary modes and those under 50 cm⁻¹ raised to that, which understates the entropy of what is loosely bound.", "°C": [200, 300, 400], "forward": {"rev-vdW-DF2_zero_point_change_to_the_top_eV": -0.1, "rev-vdW-DF2_prefactor_over_the_top_at_300_°C_per_s": "5.7e+12", "log10_rate_constant_per_s": {"rev-vdW-DF2": [11.2, 11.5, 11.7], "r²SCAN+rVV10": [11.4, 11.7, 11.9], "optB88-vdW": [10.8, 11.2, 11.5], "RPBE": [8.8, 9.6, 10.1], "range": [2.6, 2.1, 1.8], "range_without_RPBE": [0.6, 0.5, 0.4]}}, "backward": {"rev-vdW-DF2_zero_point_change_to_the_top_eV": 0.01, "rev-vdW-DF2_prefactor_over_the_top_at_300_°C_per_s": "9.2e+12", "log10_rate_constant_per_s": {"rev-vdW-DF2": [5.9, 7.1, 8.0], "r²SCAN+rVV10": [5.5, 6.8, 7.7], "optB88-vdW": [5.8, 7.1, 8.0], "RPBE": [6.0, 7.3, 8.1], "range": [0.5, 0.5, 0.4], "range_without_RPBE": [0.4, 0.3, 0.3]}}}, "in_rev-vdW-DF2": {"apart": {"CH2CH2CH2C*": "C to 3 Ir; C to 1 Ir; H to 1 Ir", "CHCH2CH2C*": "C to 3 Ir; C to 2 Ir", "H*": "H to 2 Ir"}, "along_the_path": {"before": {"eV_against_the_top_on_the_structures_mesh": -0.11, "parting_C8–H10_Å": 1.2, "bonded": "C to 3 Ir; C to 2 Ir; H to 1 Ir"}, "top": {"eV_against_the_top_on_the_structures_mesh": 0.0, "parting_C8–H10_Å": 1.53, "bonded": "C to 3 Ir; C to 2 Ir; H to 1 Ir"}, "after": {"eV_against_the_top_on_the_structures_mesh": -0.65, "parting_C8–H10_Å": 2.86, "bonded": "C to 3 Ir; C to 2 Ir; H to 2 Ir"}}, "at_the_top": {"bonds_to_the_slab_Å": {"C1–Ir(s)": [2.02, 2.03, 2.03], "C8–Ir(s)": [2.06, 2.23], "H10–Ir(s)": [1.67]}, "own_bonds_Å": {"C1–C2": 1.5, "C2–C5": 1.55, "C5–C8": 1.54}, "bader_charge_e": -0.37, "bader_charges_e": {"C1": -0.36, "C2": 0.06, "C5": 0.05, "C8": -0.25}, "work_function_eV": {"clean": 5.53, "with_it": 4.88}, "d_band_centre_of_the_bonded_atoms_when_clean_eV": -2.12, "largest_move_of_a_slab_atom_Å": 0.12, "wavenumbers_cm-1": "761i 139 201 234 293 402 425 455 470 528 583 821 841 963 967 1010 1088 1120 1167 1222 1279 1296 1382 1411 1911 2902 2919 2930 2945 2974", "structure_Å": "C1 0.00 0.00 0.33; C2 -0.30 -0.38 1.75; H3 -1.37 -0.21 1.93; H4 0.26 0.31 2.41; C5 0.09 -1.83 2.12; H6 1.12 -2.00 1.75; H7 0.13 -1.89 3.22; C8 -0.84 -2.93 1.61; H9 -1.46 -3.36 2.41; H10 0.07 -4.16 1.74; Ir(s) -0.73 -0.86 -1.35; Ir(s) -0.38 1.77 -0.61; Ir(s) 1.80 0.01 -0.62; Ir(s) -0.02 -4.34 0.09; Ir(s) -2.17 -2.67 0.05"}}, "run_times": ["a search for a fragment's poses with the learned potential PET-MAD (82 atoms): 525 s on 16 vCPUs (AMD EPYC).", "a search for a step's saddles with the learned potential PET-MAD (82 atoms): 757 s on 16 vCPUs (Intel Xeon).", "rev-vdW-DF2 search for a saddle and its ends in our DFT code, with the learned potential PET-MAD choosing the steps (82 atoms): 686 s on 16 vCPUs (AMD EPYC).", "rev-vdW-DF2 relaxation of a slab in our DFT code (72 atoms): 37 s on 16 vCPUs (AMD EPYC).", "rev-vdW-DF2 single point on a slab in our DFT code, with a search for lower electronic states, 3 runs (72 to 82 atoms): 23 to 620 s each on 16 vCPUs (AMD EPYC, Intel Xeon).", "r²SCAN+rVV10 single point on a slab in our DFT code, with a search for lower electronic states, 2 runs (72 to 82 atoms): 120 to 364 s each on 16 vCPUs (AMD EPYC, Intel Xeon).", "optB88-vdW single point on a slab in our DFT code, with a search for lower electronic states, 2 runs (72 to 82 atoms): 48 to 131 s each on 16 vCPUs (AMD EPYC, Intel Xeon).", "RPBE single point on a slab in our DFT code, with a search for lower electronic states, 2 runs (72 to 82 atoms): 37 to 102 s each on 16 vCPUs (AMD EPYC, Intel Xeon).", "searches for saddles and their ends with a learned potential, and not DFT (82 atoms): 53 s on one shared H100.", "rev-vdW-DF2 force constants of an adsorbate by finite differences in our DFT code, 2 runs (82 atoms): 780 to 1,907 s each on 16 vCPUs (Intel Xeon)."]}